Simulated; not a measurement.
{"material": "amorphous Y₁O₁.₂₉N₀.₁₄ on monolayer WS₂", "family": "amorphous insulators on monolayer channels", "design": {"channel": "WS2", "host": "Y", "guest": "Y", "share": 0.4, "nitrogen": 0.1}, "what": "one periodic stack of partly crystallised Y₁O₁.₂₉N₀.₁₄ and monolayer WS₂, with two interfaces", "formula": "W12Y45H8N7O61S24", "method": "A stack is periodic, with one perfect trigonal prismatic sheet of 12 formula units between the two faces of a film of the insulator. The film was melted and quenched alone by the learned potential PET-MAD, with every mass set to 25 u, and four hydrogens on each face, which extra anions balance (two H₂O in an oxide). Restraints kept it within 21 Å, the anions apart, and each hydrogen on an anion near its face. That potential, with D3's dispersion, laid the sheet on the film and set the stack's height. Then r²SCAN+rVV10 relaxed its atoms for up to about eight steps at Γ, and r²SCAN at one other k-point lined up the sheet and the film's middle by the potentials at their atoms. The insulator's edges are medians over 6 cells of the glass alone, which PET-MAD quenched and r²SCAN relaxed. They are from PBE0 with 1/ε∞ of exact exchange, in one snapshot of PET-MAD's zero-point and 300 K vibrations. The sheet is cut from the 2H crystal, as r²SCAN+rVV10 relaxes that. Its edges are the free sheet's in HSE06, each moved as spin–orbit coupling moves r²SCAN's. The code is our DFT code, but for the crystal, the spin–orbit shifts and the glass's ε∞, which are VASP's.", "check_against_measurements": {"summary": "This method failed its check, against 20 barriers for holes by photoemission on MoS₂ and WS₂ of one or more layers. A change of insulator was 1.31 eV off (root mean square), where 0.5 was allowed and predicting no change gives 1.28. The values were 1.0 eV off, and the worst, one each of TiO₂ and ZnO, 2.5 eV. Three changes of channel on silica were 0.95 eV off, against 0.57. Six conduction edges by internal photoemission were from 0.4 eV too low to 1.4 eV too high. These figures are from before hydrogen was tethered to the anions in the melt. The channel's gap, which the barrier for electrons subtracts, is unchecked, as are the density, the permittivity and the bonds.", "properties": {}}, "caveats": ["The barriers rest on the dipoles of the film's faces, which the potential and the assumed amount of hydrogen set, and the standard errors leave that out. The potential feels no long-range field, and nothing keeps a film unpolarised. So a stack's barriers are for the film's middle, between faces whose own can differ by 2 eV. An insulator that is grown on a sheet may meet it quite differently, and its screening of the sheet's gap isn't included.", "A stack has a gap if r²SCAN gives it over 0.3 eV at its one k-point. The others are averaged in, and the mean is unsound if they are the majority.", "By our own rule, a cell is partly crystallised if its cations' strongest Bragg peak is over half a perfect crystal's. Glassy ones have 0.15 to 0.4 of it, and some lie between.", "The hybrid's gaps of these glasses can miss those of real films by about 2 eV either way. Silica's is 9.9 eV against a measured 8.9 (Afanas'ev and Stesmans, 2000).", "The quick quench leaves defects in some films, such as molecules of water, or silicon with under four anions."], "against_photoemission": "This very pair wasn't compared. In the check's Y₂O₃ on monolayer WS₂, the barrier for holes is 1.40 eV below one group's measured value. Nitrogen moves the valence edge, and this design may miss by another amount.", "this_stack": {"electron_barrier_ev": 2.316, "hole_barrier_ev": -0.099, "r2scan_gap_at_one_k_point_ev": 0.717}, "mean_of_all_stacks": {"electron_barrier_ev": null, "hole_barrier_ev": null, "percent_with_a_gap": 37.5}, "partly_crystallised": true, "strongest_bragg_peak_of_the_cations": 0.619, "closest_pair_across_without_hydrogen": {"atoms": "S–N", "angstrom": 2.66}, "hydrogens_on_no_anion": 0, "oxygens_with_two_or_more_hydrogens": 0, "quench_ps": 14.1, "structure_from_learned_potential": {"lattice_angstrom": [[10.97, 0.0, 0.0], [-5.485, 9.5, 0.0], [0.0, 0.0, 24.671]], "sites_fractional": [["W", 0.1538, 0.6288, 0.0471], ["S", 0.8224, 0.2954, 0.9825], ["S", 0.8186, 0.2965, 0.1097], ["W", 0.3202, 0.9632, 0.0471], ["S", 0.9893, 0.6316, 0.983], ["S", 0.986, 0.6281, 0.1101], ["W", 0.1528, 0.1295, 0.0472], ["S", 0.8213, 0.7968, 0.9829], ["S", 0.8173, 0.7936, 0.1103], ["W", 0.319, 0.4608, 0.0455], ["S", 0.9864, 0.129, 0.9838], ["S", 0.986, 0.1281, 0.1109], ["W", 0.4871, 0.7969, 0.0463], ["S", 0.15, 0.4584, 0.9845], ["S", 0.1548, 0.4621, 0.1105], ["W", 0.4887, 0.2963, 0.0442], ["S", 0.1512, 0.9627, 0.9851], ["S", 0.1536, 0.9634, 0.1109], ["W", 0.6542, 0.6284, 0.0451], ["S", 0.3185, 0.2943, 0.9819], ["S", 0.3242, 0.2965, 0.1077], ["W", 0.8188, 0.9616, 0.0469], ["S", 0.4854, 0.6288, 0.9825], ["S", 0.4863, 0.6272, 0.1079], ["W", 0.6533, 0.1288, 0.0456], ["S", 0.3195, 0.7971, 0.9842], ["S", 0.3209, 0.7968, 0.1102], ["W", 0.821, 0.4628, 0.0451], ["S", 0.4854, 0.1267, 0.982], ["S", 0.4873, 0.1315, 0.1084], ["W", 0.9856, 0.7953, 0.0476], ["S", 0.6549, 0.4634, 0.981], ["S", 0.6545, 0.4618, 0.1077], ["W", 0.9859, 0.2943, 0.0479], ["S", 0.6538, 0.9619, 0.9825], ["S", 0.6526, 0.9633, 0.1098], ["O", 0.2466, 0.9552, 0.8718], ["N", 0.2617, 0.1167, 0.7748], ["O", 0.5539, 0.4209, 0.4995], ["Y", 0.4014, 0.4497, 0.212], ["Y", 0.2896, 0.8098, 0.6663], ["N", 0.779, 0.1039, 0.4168], ["O", 0.0465, 0.3789, 0.6882], ["Y", 0.1735, 0.9891, 0.3954], ["O", 0.0689, 0.0703, 0.6645], ["Y", 0.9394, 0.4586, 0.6321], ["O", 0.6103, 0.7959, 0.7743], ["Y", 0.8045, 0.9874, 0.342], ["O", 0.768, 0.72, 0.7033], ["O", 0.2622, 0.2283, 0.4101], ["O", 0.4097, 0.6947, 0.4126], ["O", 0.6359, 0.4721, 0.7787], ["Y", 0.5303, 0.929, 0.4229], ["Y", 0.0975, 0.3788, 0.2799], ["Y", 0.4548, 0.0399, 0.305], ["Y", 0.9609, 0.1587, 0.7195], ["O", 0.9728, 0.1303, 0.5091], ["O", 0.1179, 0.9432, 0.4844], ["Y", 0.7619, 0.1385, 0.5108], ["O", 0.511, 0.8954, 0.6263], ["Y", 0.4627, 0.8055, 0.5453], ["O", 0.6026, 0.147, 0.8016], ["O", 0.3726, 0.6878, 0.7124], ["O", 0.9858, 0.8413, 0.2376], ["O", 0.5172, 0.581, 0.6407], ["O", 0.6459, 0.8535, 0.4929], ["Y", 0.7103, 0.0211, 0.8005], ["O", 0.4116, 0.5769, 0.5307], ["Y", 0.4598, 0.6663, 0.3274], ["Y", 0.8489, 0.6971, 0.3732], ["O", 0.1011, 0.4207, 0.4606], ["Y", 0.7534, 0.6942, 0.2428], ["O", 0.3373, 0.4394, 0.2978], ["Y", 0.4247, 0.3297, 0.3449], ["O", 0.1858, 0.2742, 0.2138], ["O", 0.5065, 0.8957, 0.8519], ["Y", 0.1906, 0.4992, 0.5371], ["O", 0.9416, 0.8671, 0.5735], ["O", 0.8417, 0.5927, 0.2959], ["Y", 0.9722, 0.8316, 0.6572], ["O", 0.5495, 0.5388, 0.3779], ["O", 0.7328, 0.0441, 0.7049], ["O", 0.2197, 0.6122, 0.3153], ["Y", 0.7361, 0.3801, 0.2543], ["O", 0.8998, 0.9857, 0.7855], ["Y", 0.1141, 0.0706, 0.2519], ["N", 0.618, 0.1314, 0.2329], ["O", 0.2179, 0.3435, 0.5937], ["Y", 0.613, 0.4744, 0.6909], ["Y", 0.7891, 0.3061, 0.3891], ["Y", 0.0931, 0.7088, 0.8633], ["N", 0.9673, 0.5098, 0.82], ["Y", 0.0758, 0.6945, 0.274], ["O", 0.4101, 0.0406, 0.4053], ["O", 0.7952, 0.2467, 0.5924], ["O", 0.5055, 0.5707, 0.8461], ["Y", 0.7864, 0.5032, 0.494], ["Y", 0.759, 0.3575, 0.7858], ["O", 0.0066, 0.364, 0.3616], ["Y", 0.3031, 0.1401, 0.6843], ["Y", 0.0751, 0.3776, 0.8535], ["O", 0.5553, 0.9168, 0.3342], ["O", 0.7159, 0.7681, 0.3178], ["Y", 0.601, 0.7954, 0.685], ["N", 0.9465, 0.9437, 0.3952], ["O", 0.765, 0.3729, 0.6955], ["O", 0.2247, 0.4591, 0.7811], ["Y", 0.457, 0.1751, 0.4828], ["Y", 0.3535, 0.3485, 0.8], ["O", 0.2066, 0.6079, 0.6156], ["Y", 0.4401, 0.4022, 0.5738], ["O", 0.4169, 0.0242, 0.7036], ["O", 0.1719, 0.2456, 0.8583], ["Y", 0.1174, 0.7997, 0.5428], ["Y", 0.753, 0.7136, 0.7964], ["O", 0.615, 0.2742, 0.3315], ["O", 0.8997, 0.5304, 0.4178], ["O", 0.2846, 0.1041, 0.309], ["Y", 0.2811, 0.4799, 0.671], ["O", 0.2352, 0.7701, 0.7848], ["O", 0.9844, 0.1374, 0.2954], ["Y", 0.1374, 0.5908, 0.3991], ["Y", 0.0839, 0.0243, 0.8343], ["O", 0.0922, 0.7687, 0.3608], ["Y", 0.8783, 0.9005, 0.4828], ["O", 0.0349, 0.6689, 0.6836], ["O", 0.2924, 0.8803, 0.246], ["O", 0.9414, 0.5792, 0.5594], ["O", 0.9723, 0.4651, 0.2442], ["O", 0.5155, 0.2859, 0.6371], ["O", 0.9441, 0.7868, 0.8435], ["O", 0.5224, 0.018, 0.5105], ["O", 0.5205, 0.6881, 0.2318], ["O", 0.2512, 0.724, 0.5078], ["O", 0.8961, 0.2347, 0.7951], ["O", 0.6978, 0.2825, 0.4725], ["Y", 0.0909, 0.5616, 0.7478], ["N", 0.5972, 0.4592, 0.2276], ["Y", 0.5409, 0.6099, 0.4577], ["O", 0.7706, 0.6793, 0.4604], ["Y", 0.0518, 0.2255, 0.4208], ["O", 0.3251, 0.1818, 0.5469], ["Y", 0.6249, 0.1464, 0.6547], ["Y", 0.3901, 0.6836, 0.8087], ["O", 0.197, 0.9194, 0.6212], ["N", 0.2289, 0.6055, 0.8803], ["O", 0.3757, 0.3635, 0.7111], ["Y", 0.1119, 0.1083, 0.569], ["Y", 0.3798, 0.0048, 0.7942], ["H", 0.3235, 0.88, 0.2096], ["H", 0.6782, 0.085, 0.2296], ["H", 0.5101, 0.7597, 0.2134], ["H", 0.5694, 0.113, 0.1961], ["H", 0.4834, 0.9036, 0.8889], ["H", 0.2906, 0.9941, 0.9061], ["H", 0.2963, 0.6229, 0.9115], ["H", 0.4985, 0.5684, 0.8852]]}, "structure_after_r2scan": {"lattice_angstrom": [[10.97, 0.0, 0.0], [-5.485, 9.5, 0.0], [0.0, 0.0, 24.671]], "sites_fractional": [["W", 0.1641, 0.6017, 0.049], ["S", 0.831, 0.2673, 0.9845], ["S", 0.829, 0.2689, 0.1122], ["W", 0.3285, 0.935, 0.05], ["S", 0.9986, 0.6039, 0.985], ["S", 0.9951, 0.5992, 0.1127], ["W", 0.162, 0.1012, 0.0499], ["S", 0.8308, 0.7684, 0.9853], ["S", 0.8257, 0.7642, 0.1131], ["W", 0.3279, 0.4328, 0.0478], ["S", 0.9956, 0.0999, 0.9857], ["S", 0.9951, 0.1004, 0.1137], ["W", 0.4961, 0.7693, 0.0488], ["S", 0.1606, 0.4332, 0.9853], ["S", 0.1639, 0.4353, 0.1128], ["W", 0.4996, 0.2705, 0.0472], ["S", 0.1599, 0.9333, 0.9876], ["S", 0.1616, 0.9343, 0.1141], ["W", 0.6639, 0.5979, 0.0475], ["S", 0.3283, 0.266, 0.9845], ["S", 0.3338, 0.2689, 0.1116], ["W", 0.8285, 0.9336, 0.0494], ["S", 0.4957, 0.6012, 0.9848], ["S", 0.4978, 0.5999, 0.1102], ["W", 0.6635, 0.1014, 0.0484], ["S", 0.3299, 0.7711, 0.9862], ["S", 0.3299, 0.7681, 0.1135], ["W", 0.8281, 0.4345, 0.0473], ["S", 0.4952, 0.0993, 0.9847], ["S", 0.4973, 0.1038, 0.1116], ["W", 0.9947, 0.7669, 0.0502], ["S", 0.6639, 0.4345, 0.9821], ["S", 0.6631, 0.4342, 0.1119], ["W", 0.9969, 0.2675, 0.0496], ["S", 0.6634, 0.9342, 0.9851], ["S", 0.6622, 0.9353, 0.1129], ["O", 0.2472, 0.9732, 0.87], ["N", 0.2616, 0.1321, 0.7715], ["O", 0.5497, 0.4243, 0.499], ["Y", 0.396, 0.4466, 0.2129], ["Y", 0.2955, 0.8283, 0.6653], ["N", 0.771, 0.1069, 0.4171], ["O", 0.05, 0.4006, 0.6834], ["Y", 0.1623, 0.9896, 0.3967], ["O", 0.0655, 0.082, 0.6626], ["Y", 0.9263, 0.4623, 0.6315], ["O", 0.6112, 0.8099, 0.7733], ["Y", 0.7949, 0.9893, 0.3431], ["O", 0.7679, 0.7319, 0.7026], ["O", 0.2469, 0.2288, 0.4109], ["O", 0.4057, 0.6927, 0.4112], ["O", 0.631, 0.4857, 0.777], ["Y", 0.5159, 0.9249, 0.4248], ["Y", 0.0926, 0.3851, 0.2815], ["Y", 0.451, 0.0461, 0.3075], ["Y", 0.9633, 0.1759, 0.7168], ["O", 0.9626, 0.1308, 0.509], ["O", 0.1116, 0.9463, 0.4851], ["Y", 0.7521, 0.1365, 0.5108], ["O", 0.5172, 0.9142, 0.6262], ["Y", 0.4499, 0.8008, 0.5479], ["O", 0.6031, 0.1627, 0.8025], ["O", 0.3729, 0.7036, 0.7125], ["O", 0.9817, 0.8515, 0.2363], ["O", 0.5168, 0.5979, 0.6378], ["O", 0.6358, 0.8524, 0.4933], ["Y", 0.7126, 0.0379, 0.7977], ["O", 0.3984, 0.5751, 0.5272], ["Y", 0.4564, 0.6701, 0.327], ["Y", 0.8337, 0.696, 0.3732], ["O", 0.0907, 0.4227, 0.4597], ["Y", 0.7543, 0.7042, 0.2409], ["O", 0.3381, 0.4387, 0.2977], ["Y", 0.4148, 0.3287, 0.3505], ["O", 0.1795, 0.2737, 0.2129], ["O", 0.5133, 0.9097, 0.8519], ["Y", 0.1773, 0.5042, 0.5357], ["O", 0.9372, 0.8684, 0.5738], ["O", 0.8348, 0.5995, 0.2933], ["Y", 0.9736, 0.8446, 0.6573], ["O", 0.5534, 0.5438, 0.3776], ["O", 0.7345, 0.0595, 0.704], ["O", 0.2139, 0.6134, 0.3148], ["Y", 0.7346, 0.3873, 0.2543], ["O", 0.9025, 0.0047, 0.7822], ["Y", 0.1077, 0.0759, 0.256], ["N", 0.627, 0.136, 0.2371], ["O", 0.2102, 0.353, 0.5927], ["Y", 0.6089, 0.4879, 0.6889], ["Y", 0.7795, 0.308, 0.3894], ["Y", 0.091, 0.7229, 0.8607], ["N", 0.967, 0.5277, 0.8167], ["Y", 0.0727, 0.6993, 0.2758], ["O", 0.4058, 0.0483, 0.4056], ["O", 0.7891, 0.255, 0.5914], ["O", 0.5003, 0.5832, 0.8452], ["Y", 0.7843, 0.5058, 0.494], ["Y", 0.7566, 0.3735, 0.7845], ["O", 0.9969, 0.3694, 0.3611], ["Y", 0.3025, 0.1546, 0.6807], ["Y", 0.0746, 0.3916, 0.8491], ["O", 0.545, 0.9169, 0.3359], ["O", 0.7068, 0.7724, 0.3147], ["Y", 0.603, 0.8109, 0.6841], ["N", 0.9343, 0.9393, 0.3948], ["O", 0.7603, 0.3859, 0.6945], ["O", 0.2236, 0.4747, 0.7793], ["Y", 0.4528, 0.1766, 0.4849], ["Y", 0.3549, 0.365, 0.797], ["O", 0.2465, 0.6512, 0.6077], ["Y", 0.4332, 0.4101, 0.5716], ["O", 0.4182, 0.041, 0.7027], ["O", 0.1721, 0.2603, 0.8562], ["Y", 0.12, 0.8061, 0.5427], ["Y", 0.7521, 0.7265, 0.7948], ["O", 0.6069, 0.2821, 0.3308], ["O", 0.8899, 0.5324, 0.4167], ["O", 0.2791, 0.1081, 0.3109], ["Y", 0.2858, 0.5001, 0.6676], ["O", 0.2351, 0.7861, 0.7845], ["O", 0.98, 0.1447, 0.2987], ["Y", 0.1309, 0.595, 0.4002], ["Y", 0.0849, 0.0407, 0.8306], ["O", 0.0859, 0.771, 0.3607], ["Y", 0.8718, 0.9007, 0.4837], ["O", 0.0386, 0.6796, 0.6784], ["O", 0.2881, 0.8868, 0.2474], ["O", 0.9547, 0.5789, 0.5549], ["O", 0.9674, 0.4694, 0.2446], ["O", 0.5139, 0.3002, 0.6353], ["O", 0.9429, 0.8042, 0.8433], ["O", 0.5124, 0.0179, 0.5119], ["O", 0.5059, 0.6833, 0.2299], ["O", 0.2459, 0.7293, 0.4996], ["O", 0.8969, 0.2527, 0.7913], ["O", 0.6917, 0.2845, 0.4733], ["Y", 0.0926, 0.5787, 0.7451], ["N", 0.6065, 0.4682, 0.2136], ["Y", 0.5371, 0.6145, 0.4577], ["O", 0.7663, 0.6811, 0.4616], ["Y", 0.0368, 0.2264, 0.4204], ["O", 0.3195, 0.1889, 0.5476], ["Y", 0.6211, 0.1547, 0.6534], ["Y", 0.3904, 0.7004, 0.8083], ["O", 0.198, 0.9347, 0.6208], ["N", 0.2234, 0.6168, 0.8812], ["O", 0.3735, 0.3796, 0.7083], ["Y", 0.1058, 0.1151, 0.568], ["Y", 0.3811, 0.023, 0.7923], ["H", 0.3297, 0.8685, 0.2164], ["H", 0.6974, 0.1014, 0.2409], ["H", 0.5008, 0.7582, 0.2117], ["H", 0.5862, 0.1031, 0.1994], ["H", 0.4858, 0.9335, 0.8854], ["H", 0.2906, 0.0168, 0.9038], ["H", 0.2934, 0.6225, 0.9097], ["H", 0.4935, 0.5775, 0.8842]]}, "definitions": "The barrier for holes is the channel's valence edge less the insulator's, and that for electrons is the insulator's conduction edge less the channel's. By our own rule, the glass's valence edge passes over one filled level for every 20 anions, which in oxides usually puts it 0.2 to 0.7 eV under the highest, and with nitrogen can put it further. Its conduction edge passes over up to as many empty levels that are spread over fewer than ten atoms.", "notes_on_the_results": {"why_null": "Most of this design's stacks have no gap, so charge can cross their interfaces and pin the line-up. The mean barriers are left null, as are those of each stack with no gap."}, "run_times": ["r²SCAN and HSE06 on the channel in our DFT code, 2 runs (3 to 12 atoms): 22 to 28 s each on 16 vCPUs (AMD EPYC, Intel Xeon).", "melt, quench and vibrations of the glass with PET-MAD, 6 runs (102 atoms): 1,821 to 2,378 s each on 4 vCPUs (AMD EPYC).", "r²SCAN relaxation of the glass in our DFT code, 6 runs (102 atoms): 200 to 579 s each on 16 vCPUs (AMD EPYC, Intel Xeon).", "levels of the glass in our DFT code, once with HSE06 and twice with dielectric-dependent PBE0, 6 runs (102 atoms): 327 to 630 s each on 16 vCPUs (AMD EPYC, Intel Xeon).", "melt and quench of the film with PET-MAD, 16 runs (121 atoms): 1,274 to 2,051 s each on 4 vCPUs (AMD EPYC, Intel Xeon).", "relaxation of the sheet on the film with PET-MAD and D3, 16 runs (157 atoms): 256 to 675 s each on 4 vCPUs (AMD EPYC, Intel Xeon).", "r²SCAN+rVV10 relaxation of the stack in our DFT code, 16 runs (157 atoms): 77 to 221 s each on 16 vCPUs (AMD EPYC, Intel Xeon)."]}